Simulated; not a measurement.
{"formula": "VRuSb", "space_group": "F-43m", "property": "infrared spectrum", "method": {"name": "r²SCAN, from the harmonic vibrations at Γ and the Born charges", "program": "dft", "known_error": "In our tests of r²SCAN on 200 measured infrared and Raman lines of 41 crystals, half of the frequencies were within 1.6% and nine in ten within 7%, soft ones worst, but no intensity was compared with a measurement."}, "notes": ["By symmetry, the optical modes are 2T2, seen in both Raman and infrared spectra.", "Only a few kinds of bond are examined in naming a mode's motion, so it may also stretch others.", "The lines are at their harmonic, transverse frequencies. Stability away from Γ wasn't calculated. Intensities are areas, averaged over directions and for a mole of the formula as it's written. A relative one has the largest as 100. Only the main shares of the kinetic energy are given.", "The values leave out spin–orbit coupling."], "caution": "The crystal's structure or ground state is in some doubt; see the notes after the results.", "structure": {"cell": {"a": 6.007}, "sites": [["V", "4a", 0, 0, 0], ["Ru", "4c", 0.25, 0.25, 0.25], ["Sb", "4b", 0.5, 0.5, 0.5]], "relaxed_in": "r²SCAN", "starting_structure": "a calculated one from the Materials Project"}, "values": {"infrared_active_lines": 2, "strongest_line_cm-1": 239, "its_intensity_km_per_mol": 2376, "total_intensity_km_per_mol": 3474, "highest_polar_longitudinal_frequency_cm-1": 305, "lines": [{"frequency_cm-1": 195, "symmetry": "T2", "relative_intensity": 46, "raman_active": true, "kinetic_energy": "V 77%, Sb 22%"}, {"frequency_cm-1": 239, "symmetry": "T2", "relative_intensity": 100, "raman_active": true, "kinetic_energy": "Ru 62%, Sb 34%", "motion": "stretches Ru–Sb"}]}, "ground_state": {"method": "r²SCAN", "program": "dft", "energy_above_hull_meV_per_atom": 14, "magnetic_order": "none"}, "notes_on_the_results": {"notes": ["The Born charges, as means over directions and each element's atoms, are 5.19 for V, −7.81 for Ru and 2.62 for Sb. A flat surface's strongest phonon polariton, at which the permittivity is −1, lies at 303 cm⁻¹.", "The remaining notes are on the crystal's structure and ground state.", "In r²SCAN, a gap as narrow as this crystal's is often half the real one, or less."]}, "run_times": {"this_property": ["r²SCAN DFPT Γ-point phonons, permittivity and Born charges with their ground state (3 atoms, 432 k-points, further k-points of its own for the field's response): 19 s on 4 vCPUs (AMD EPYC)."]}}